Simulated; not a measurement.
{"formula": "CaPO3F·2H2O", "space_group": "P-1", "property": "spin–orbit splittings at the band edges", "method": {"name": "r²SCAN with spin–orbit coupling", "program": "dft", "known_error": "In our tests on 11 semiconductors with no atom heavier than tellurium, r²SCAN's split-off energies were typically 5% under the measured ones (in Carrier and Wei, arXiv:cond-mat/0403409), while its gaps are usually too narrow, and its spin splittings have had only one test against measurement (Sakano et al., arXiv:1205.3005)."}, "notes": ["The bands, and so the gap, were made self-consistent with spin–orbit coupling, with no atom moved.", "The crystal has an inversion, which with time reversal keeps every level twofold, so no band's spins are split.", "Coordinates of k are in the reciprocal axes of the conventional cell.", "The remaining notes are on the crystal's structure and ground state.", "The gap in r²SCAN+rVV10 is typically 20 to 30% too narrow, by our tests."], "structure": {"cell": {"a": 5.702, "b": 5.96, "c": 8.252, "alpha": 109.26, "beta": 92.33, "gamma": 113.85}, "sites": [["Ca", "2i", 0.0251, 0.3282, 0.1493], ["H", "2i", 0.1129, 0.8656, 0.3668], ["H", "2i", 0.1937, 0.7764, 0.5101], ["H", "2i", 0.2255, 0.2943, 0.4785], ["H", "2i", 0.394, 0.2122, 0.3395], ["P", "2i", 0.4445, 0.1494, 0.8469], ["O", "2i", 0.0804, 0.7103, 0.3949], ["O", "2i", 0.2528, 0.1493, 0.967], ["O", "2i", 0.2238, 0.2152, 0.3549], ["O", "2i", 0.2692, 0.6963, 0.0671], ["O", "2i", 0.3601, 0.8678, 0.7162], ["F", "2i", 0.4128, 0.3066, 0.7306]], "relaxed_in": "r²SCAN+rVV10", "starting_structure": "a measured one from the Crystallography Open Database"}, "values": {"r²SCAN_gap_without_the_coupling_eV": 6.02, "r²SCAN_gap_with_the_coupling_eV": 6.02, "valence_top_at": "near k = (0.08, 0.25, 0.17)", "conduction_bottom_at": "Γ", "valence_spin_splitting_meV": 0, "valence_spin_splitting_coefficient_α_eV_Å": 0, "conduction_spin_splitting_meV": 0, "conduction_spin_splitting_coefficient_α_eV_Å": 0}, "ground_state": {"method": "r²SCAN+rVV10", "program": "dft", "energy_above_hull_meV_per_atom": 27, "magnetic_order": "none"}, "notes_on_the_results": {"notes": ["Without the coupling, neither edge is a threefold level that lies clear of the other bands, so no split-off energy is given.", "The remaining notes are on the crystal's structure and ground state.", "Its volume ends 5% smaller than in the measured structure from which it began. The calculation leaves out thermal and zero-point expansion."]}, "run_times": {"this_property": ["r²SCAN single point (24 atoms, 48 k-points): 14 s on 4 vCPUs (AMD EPYC).", "r²SCAN single point (24 atoms, 168 k-points): 15 s on 16 vCPUs (AMD EPYC).", "r²SCAN single point with band energies, 2 runs (24 atoms, 48 k-points): 7 s (bands at 30 k-points) and 15 s (bands at 176 k-points) on 16 vCPUs (AMD EPYC).", "r²SCAN+SOC single point with band energies (24 atoms, 48 k-points, with a search for the band edges over many further k-points): 21 s on 16 vCPUs (AMD EPYC).", "Together these used 16 vCPU-minutes."]}}